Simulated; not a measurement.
{"formula": "RbTaWO6", "space_group": "Imma", "property": "band gap", "method": {"name": "HSE06, without phonons or spin–orbit coupling, but for the values that name the coupling", "program": "dft"}, "notes": ["HSE06's band edges were sought on its k-mesh, at points where the ground state's bands lie at or near their edges, and where its own levels pointed to a narrower gap. So a place that symmetry doesn't fix is usually taken from those bands, and is only rough.", "The change that spin–orbit coupling makes to the gap is from HSE06 made self-consistent with it.", "Coordinates of k are in the reciprocal axes of the conventional cell."], "values": {"band_gap_eV": 4.23, "gap_type": "indirect", "valence_top_at": "near k = (0, 0.68, 0)", "conduction_bottom_at": "Γ", "least_direct_gap_eV": 4.36, "least_direct_gap_at": "zone-boundary point k = (0, 0, 1)", "band_gap_with_spin_orbit_eV": 4.11, "least_direct_gap_with_spin_orbit_eV": 4.27}, "measured": ["Measured on RbWTaO6 (Fd-3m): band gap 3.8 eV (powder)."], "structure": {"cell": {"a": 7.292, "b": 7.346, "c": 10.375}, "sites": [["Rb", "4e", 0, 0.25, 0.6343], ["Ta", "4a", 0, 0, 0], ["W", "4c", 0.25, 0.25, 0.25], ["O", "4e", 0, 0.25, 0.308], ["O", "4e", 0, 0.25, 0.9349], ["O", "16j", 0.1905, 0.0673, 0.1275]], "relaxed_in": "r²SCAN", "starting_structure": "a calculated one from the Alexandria database"}, "ground_state": {"method": "r²SCAN", "program": "dft", "energy_above_hull_meV_per_atom": 10, "band_gap_eV": 3.26, "band_gap_with_spin_orbit_eV": 3.14, "magnetic_order": "none"}, "notes_on_the_results": {"notes": ["The remaining notes are on the crystal's structure and ground state.", "The crystal lies 10 meV per atom above another structure of this formula, one built by analogy with a form of RbWSbO₆, in space group Ima2."], "on_the_method": {"known_error": "In our tests on 35 oxides of early transition metals to which it gave over 4 eV, HSE06's gap was always wider than the measured one, mostly an edge of absorption, by 1.0 eV on average."}}, "run_times": {"this_property": ["HSE06 single point with band energies, 2 runs (18 atoms): 13 s (3×3×3 k-mesh, bands at 7 k-points) and 14 s (16 k-points, bands at 1 k-point) on 16 vCPUs (AMD EPYC).", "HSE06+SOC single point with band energies (18 atoms, 16 k-points, bands at 1 k-point): 71 s on 16 vCPUs (AMD EPYC).", "Together these used 26 vCPU-minutes."]}}